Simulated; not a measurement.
{"formula": "CaMgZnF6", "space_group": "P-31c", "property": "orbital make-up of the electronic states", "method": {"name": "r²SCAN, with Löwdin's projections of the states", "program": "our DFT code", "known_error": "In our tests on 61 crystals, our DFT code and VASP agreed within 0.05 eV on a centre and 1 point on a share nine times in ten, but another choice of orbitals often changes a share by 10 to 60% of itself, and typically moves a centre by 0.1 eV, or by 0.3 for an early metal's d and 0.7 for a metal's p."}, "notes": ["Our DFT code projects the states on free atoms' orbitals, made orthogonal by Löwdin's method, and our own script averages over energy, so counts and shares are approximate.", "A shell's centre is the mean energy of the middle 80% of its filled states, over all its element's atoms, and its marks are the means around their 10% and 90% points. Its count includes its share of the bonds, so a formally empty shell has one too.", "What a shell has below the lowest energy that is counted, as in the 2s bands of N, O and F, is left out, so its count can be short.", "In our tests against measurement (in arXiv:1505.05245 and arXiv:2007.11150), r²SCAN put the d states of Zn and Cd 1.6 to 3.2 eV too high.", "Energies are from the valence-band top, and states are counted down to −12 eV, or −17 for Zn 3d. A shell may have gaps between its marks, so its centre is a mean and needn't be a level. Weight in a distant band can pull a mark far out, and the centre too.", "The shares of the highest filled and the lowest empty state are means over any states that are degenerate with them. Those within 0.3 eV can differ, since a flatter band nearby can outweigh that state.", "The empty d shell of Ca is projected on for the shares, and not for the counts.", "The d shell of Ca is wide enough to take in part of the neighbours' states, so its weight in the filled states can be too high.", "The remaining notes are on the crystal's structure and ground state.", "The gap of a halide in r²SCAN is typically 25 to 35% too narrow, by our tests."], "caution": "Some of these results are doubtful; see the notes after them.", "values": {"filled_shells": {"Zn 3d": {"electrons_per_atom": 10.0, "centre_eV": -2.46, "lower_mark_eV": -3.9, "upper_mark_eV": -0.2}, "F 2p": {"electrons_per_atom": 5.8, "centre_eV": -2.14, "lower_mark_eV": -3.8, "upper_mark_eV": -0.8}}, "shares_within_0.3_eV_of_the_valence_band_top_percent": {"F 2p": 58, "Zn 3d": 40, "Ca 3d": 1, "the rest": 1}, "shares_within_0.3_eV_of_the_conduction_band_bottom_percent": {"F 2p": 5, "the rest": 95}, "shares_of_the_highest_filled_state_percent": {"F 2p": 60, "Zn 3d": 39, "the rest": 1}, "shares_of_the_lowest_empty_state_percent": {"F 2p": 3, "the rest": 97}}, "structure": {"cell": {"a": 5.21, "c": 9.728}, "sites": [["Ca", "2b", 0, 0, 0], ["Mg", "2c", "1/3", "2/3", 0.25], ["Zn", "2d", "2/3", "1/3", 0.25], ["F", "12i", 0.0066, 0.3568, 0.1385]], "relaxed_in": "r²SCAN", "starting_structure": "a calculated one from the Alexandria database"}, "ground_state": {"method": "r²SCAN", "program": "our DFT code", "energy_above_hull_meV_per_atom": 21, "magnetic_order": "none"}, "notes_on_the_results": {"notes": ["The rest of the states lies in shells that aren't named, such as most elements' outer s, or in no orbital, as between the atoms. At the conduction-band bottom it is so large that the named shells are a poor description. Most metals' empty p shells aren't projected on, so their neighbours' counts and shares take in part of that weight."]}, "run_times": {"this_property": ["Our DFT code, r²SCAN single point with density of states, 2 runs (18 atoms, 108 k-points, 864-point k-mesh for the density of states): 14 s each on 16 vCPUs (AMD EPYC).", "Of these, the runs added for the analysis of the shells (methods run: r²SCAN) used 3.7 vCPU-minutes.", "Of these, the runs added for the analysis of the band edges (methods run: r²SCAN) used 3.7 vCPU-minutes.", "A calculation may also rest on runs that weren't added for it."]}}